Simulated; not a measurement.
{"material": "AlN with Mg on 12.5% of the cation sites and Ti on 12.5% of the cation sites, stress-free", "series": ["AlN with n Mg on cation sites and n Ti on cation sites, in a cell of 48 formula units, stress-free: the number n changes", "AlN with 6 X on cation sites and 6 Ti on cation sites, in a cell of 48 formula units, stress-free: the element X changes", "AlN with 6 Mg on cation sites and 6 X on cation sites, in a cell of 48 formula units, stress-free: the element X changes"], "method": "Plane-wave PAW DFT in our DFT code, with static nuclei, in a neutral periodic cell of 48 formula units, Al36Mg6Ti6N48. Structures were searched with the learned potential PET-MAD, which also proposed the steps, and relaxed on r²SCAN+rVV10's forces at the k-point (¼, ¼, ¼). Values in r²SCAN, PBEsol and LDA are each relaxed again in that functional, on its own lattice, and HSE06's are single points on the r²SCAN+rVV10 structures. Energies, gaps and charges are taken on four k-points that include Γ, after a search for lower electronic states, which also tries spin in the main method, and in the others if the gap is narrow. A gap is between the last filled and the first empty level there, a defect's included. The smooth cutoff is centred at 570 eV, or 510 eV in HSE06. The cell's size and c/a are free, and it keeps its hexagonal shape. The cations are in one fixed quasi-random arrangement. Coordinations are Hoppe's effective ones, with their weighted bond lengths. The dopants' and vacancies' sites aren't searched again in the reversed state, so it can differ in energy. Uniform reversal is a climbing elastic band on which the columns of atoms along c are held in step. The atoms are otherwise free. A barrier is its top over the starting state. That top wasn't tested for a second unstable direction, so a lower way may lie beside it. The polarisation is half the charge that a reversal moves along c, by Berry phases. Those phases, and the images' and the reversed state's energies, are at (¼, ¼, ¼). The steepest slope is the field along c at which the band's own path would run downhill throughout. Nothing is relaxed in a field, so it only estimates the intrinsic coercive field. Real films switch by nuclei and moving walls, at lower fields. The free path holds no atoms, and its barrier depends on the cell's size. It was searched with PET-MAD, on which its way between the saddles rests. The other methods have only the saddle that is highest in the main one.", "known_errors": ["The checks against measurements give mean differences, for r²SCAN+rVV10 unless another method is named. Our marks were set beforehand. A value's is in brackets, and changes between compositions or stresses have to be within 50% of their size, with 80% going the right way.", "The polarisation, against the remanent one of AlScN, AlBN, AlYN, AlGdN, GaScN and ZnMgO films: 7% off on 15 values (mark 10%); the changes are 37% off; 6 of 6 go the right way. This met our marks.", "The steepest slope of a uniform reversal's energy against its polarisation, in stress-free cells, against alloy films' coercive fields: 4.0 times as large on 9 values (mark 50%). This missed our marks. In clamped AlScN it's 6 times. Films switch by nuclei and moving walls.", "That slope's relative changes, against those of coercive fields: the changes are 39% off; 12 of 14 go the right way. This met our marks.", "Barriers have no measured values. Other dopants weren't checked, nor the effects of vacancies.", "VASP's r²SCAN+rVV10 differs by 1% on 6 barriers (of 228 meV per formula unit on average).", "In undoped crystals, on 24 barriers (of 409 meV per formula unit on average), the differences from the RPA are 3% for r²SCAN+rVV10, 4% for r²SCAN, 8% for PBEsol, 4% for LDA and 2% for HSE06.", "The free path is searched twice, the second time harder, and the lower sound one is kept. ", "Our DFT code warns that the Berry phases' mesh is coarse, but 2×2×4 k-points changed 7 polarisations by 0.2% at most.", "Another quasi-random arrangement of the dopants changed 12 uniform barriers by 4% on average, and 19 meV per formula unit at most."], "starting_state": {"r²SCAN+rVV10": {"a_A": 3.169, "c_A": 4.984, "c_over_a": 1.572, "mean_u": 0.3865, "least_and_most_buckling_of_a_column_A": [0.42, 0.65], "volume_per_cation_site_A3": 21.68, "by_element": {"Al": {"coordination": 3.9, "bond_A": 1.892, "bader_charge_e": 2.5}, "Ti": {"coordination": 3.9, "bond_A": 1.922, "bader_charge_e": 2.04}, "Mg": {"coordination": 3.9, "bond_A": 2.044, "bader_charge_e": 1.7}, "N": {"coordination": 3.9, "bond_A": 1.908, "bader_charge_e": -2.34}}}, "gap_eV": {"r²SCAN+rVV10": 1.71, "HSE06": 2.62}}, "uniform_reversal": {"by the layered hexagonal structure": {"motion": "Each buckled layer flattens, and buckles the other way.", "barrier_meV_per_formula_unit": {"r²SCAN+rVV10": 110.0, "r²SCAN": 118.9, "PBEsol": 85.0, "LDA": 79.1, "HSE06": 110.8}, "polarisation_uC_per_cm2": {"r²SCAN+rVV10": 126.2, "r²SCAN": 126.2, "PBEsol": 124.9, "LDA": 126.5}, "steepest_slope_as_a_field_there_and_back_MV_per_cm": {"r²SCAN+rVV10": [17.0, 17.1], "r²SCAN": [18.2, 18.2], "PBEsol": [13.9, 14.1], "LDA": [13.5, 13.7]}, "reversed_state's_energy_meV_per_formula_unit": {"r²SCAN+rVV10": -3.4, "r²SCAN": -3.2, "PBEsol": -3.3, "LDA": -3.6}, "r²SCAN+rVV10": {"anions'_mean_travel_against_the_cations_A": 1.131, "effective_charge_of_an_anion_over_that_travel_e": -3.02, "images": {"charge_switched_uC_per_cm2": [0.0, 8.3, 19.4, 34.7, 55.5, 80.7, 124.7, 171.2, 195.7, 217.2, 232.7, 243.8, 252.3], "energy_meV_per_formula_unit": [0.0, 10.1, 34.7, 67.9, 98.2, 109.8, 95.7, 107.1, 96.4, 65.6, 32.0, 7.0, -3.4], "largest_force_left_eV_per_A": 0.06}}, "top": {"r²SCAN+rVV10": {"a_A": 3.305, "c_A": 4.345, "c_over_a": 1.315, "mean_u": 0.4617, "least_and_most_buckling_of_a_column_A": [0.12, 0.19], "volume_per_cation_site_A3": 20.56, "by_element": {"Al": {"coordination": 4.1, "bond_A": 1.921, "bader_charge_e": 2.52}, "Ti": {"coordination": 4.4, "bond_A": 1.967, "bader_charge_e": 2.06}, "Mg": {"coordination": 4.5, "bond_A": 2.063, "bader_charge_e": 1.7}, "N": {"coordination": 4.2, "bond_A": 1.94, "bader_charge_e": -2.36}}}, "gap_eV": {"r²SCAN+rVV10": 1.4, "HSE06": 2.29}}}}, "lowest_free_path_found": {"search": "PET-MAD relaxed 10 paths, towards 1 reversed state. The one that was kept, by its r²SCAN+rVV10 top, began as the route by the layered hexagonal structure, taken by single columns. It has 18 high summits in PET-MAD, of which r²SCAN+rVV10 refined 1.", "barrier_meV_per_formula_unit": {"r²SCAN+rVV10": 70.4, "r²SCAN": 67.8, "PBEsol": 67.4, "LDA": 69.8, "HSE06": 67.7}, "r²SCAN+rVV10": {"barrier_eV_per_cell": 3.38, "barrier_over_the_lowest_uniform_one": 0.64, "columns_at_the_top": {"under a fifth of the way": 15, "on their way": 1, "over four fifths of the way": 8}}, "top": {"r²SCAN+rVV10": {"a_A": 3.184, "c_A": 5.007, "c_over_a": 1.573, "mean_u": 0.4612, "least_and_most_buckling_of_a_column_A": [-0.67, 0.62], "volume_per_cation_site_A3": 21.98, "by_element": {"Al": {"coordination": 3.9, "bond_A": 1.887, "bader_charge_e": 2.5}, "Ti": {"coordination": 3.9, "bond_A": 1.922, "bader_charge_e": 2.04}, "Mg": {"coordination": 3.9, "bond_A": 2.053, "bader_charge_e": 1.7}, "N": {"coordination": 3.8, "bond_A": 1.904, "bader_charge_e": -2.34}}}, "gap_eV": {"r²SCAN+rVV10": 1.91, "HSE06": 2.78}}}, "changes": {"from": "AlN, stress-free", "the barrier to uniform reversal by the layered hexagonal structure, in meV per formula unit": {"r²SCAN+rVV10": -116.2, "r²SCAN": -115.9, "PBEsol": -109.5, "LDA": -115.0, "HSE06": -112.8, "methods_agree_on_the_sign": "yes"}, "the barrier on the lowest free path found, in meV per formula unit": {"r²SCAN+rVV10": -24.6, "r²SCAN": -23.6, "PBEsol": -25.1, "LDA": -26.2, "HSE06": -24.3, "methods_agree_on_the_sign": "yes"}, "the polarisation that reverses by the layered hexagonal structure, in μC/cm²": {"r²SCAN+rVV10": -8.8, "r²SCAN": -8.5, "PBEsol": -8.9, "LDA": -9.5, "methods_agree_on_the_sign": "yes"}}, "r²SCAN+rVV10_structure_at_the_top_by_the_layered_hexagonal_structure": {"cell_A": [[9.916, 0.0, 0.0], [0.0, 11.45, 0.0], [0.0, 0.0, 8.69]], "fractional_positions": {"Al": "0.9984 0.0004 0.9816; 0.1641 0.2501 0.9766; 0.0036 0.1648 0.2305; 0.1643 0.4124 0.2244; 0.9969 0.9996 0.4819; 0.1642 0.2497 0.4873; 0.9981 0.1664 0.7326; 0.1592 0.4149 0.7375; 0.9989 0.5003 0.9786; 0.0001 0.6676 0.2337; 0.1677 0.9215 0.2427; 0.9971 0.5000 0.4843; 0.1603 0.7510 0.4940; 0.9937 0.6654 0.7295; 0.1658 0.9193 0.7207; 0.3330 0.1682 0.2371; 0.4996 0.4120 0.2312; 0.5030 0.2484 0.4957; 0.3310 0.4994 0.9773; 0.5033 0.7485 0.9683; 0.5008 0.9220 0.2200; 0.5068 0.7540 0.4952; 0.5021 0.9181 0.7459; 0.8356 0.2481 0.9771; 0.6648 0.1649 0.2304; 0.6673 0.9972 0.4775; 0.8328 0.2466 0.4859; 0.6703 0.1629 0.7340; 0.8358 0.4142 0.7366; 0.6675 0.4997 0.9679; 0.8347 0.7530 0.9805; 0.8348 0.9218 0.2290; 0.6700 0.5004 0.4953; 0.8342 0.7535 0.4821; 0.6745 0.6692 0.7376; 0.8342 0.9185 0.7351", "Ti": "0.1615 0.7539 0.9662; 0.4982 0.2520 0.9672; 0.3321 0.6673 0.2256; 0.3293 0.4968 0.4862; 0.8338 0.4132 0.2254; 0.6680 0.6662 0.2251", "Mg": "0.3320 0.0006 0.9783; 0.3393 0.9983 0.4812; 0.3307 0.1629 0.7232; 0.5021 0.4185 0.7292; 0.3346 0.6698 0.7308; 0.6707 0.9986 0.9835", "N": "0.0022 0.0012 0.2117; 0.1637 0.2507 0.2079; 0.9983 0.1665 0.4596; 0.1584 0.4167 0.4548; 0.9984 0.0031 0.7118; 0.1516 0.2563 0.7146; 0.9984 0.1662 0.9640; 0.1637 0.4200 0.9673; 0.0008 0.5019 0.2104; 0.1631 0.7513 0.2068; 0.9983 0.6641 0.4601; 0.1533 0.9095 0.4645; 0.9970 0.5002 0.7132; 0.1528 0.7510 0.7167; 0.9926 0.6630 0.9636; 0.1539 0.9123 0.9583; 0.3302 0.0023 0.2158; 0.5025 0.2505 0.2080; 0.3334 0.1829 0.4590; 0.5061 0.4187 0.4574; 0.3345 0.9855 0.7151; 0.5131 0.2462 0.7171; 0.3310 0.1798 0.9664; 0.4982 0.4251 0.9693; 0.3314 0.4970 0.2151; 0.5012 0.7462 0.2074; 0.3325 0.6703 0.4575; 0.5136 0.9074 0.4483; 0.3195 0.4949 0.7052; 0.5151 0.7512 0.7168; 0.3353 0.6646 0.9699; 0.5028 0.9056 0.9734; 0.6711 0.0026 0.2200; 0.8354 0.2484 0.2109; 0.6686 0.1680 0.4594; 0.8326 0.4158 0.4589; 0.6693 0.9993 0.7057; 0.8342 0.2509 0.7132; 0.6721 0.1741 0.9642; 0.8353 0.4156 0.9655; 0.6649 0.4967 0.2057; 0.8364 0.7515 0.2135; 0.6694 0.6635 0.4573; 0.8356 0.9154 0.4597; 0.6811 0.5065 0.7177; 0.8345 0.7513 0.7103; 0.6720 0.6652 0.9675; 0.8447 0.9109 0.9630"}}, "run_times": ["one route's r²SCAN+rVV10 relaxations and elastic bands in our DFT code, with starts and steps from PET-MAD (96 atoms): 697 s on 8 vCPUs (AMD EPYC).", "a search for paths with PET-MAD, and its r²SCAN+rVV10 saddles in our DFT code, 2 runs (96 atoms): 2,280 to 5,601 s each on 16 vCPUs (AMD EPYC, Intel Xeon).", "r²SCAN+rVV10 single points in our DFT code, with a search for lower electronic states and Bader charges (96 atoms): 389 s on 16 vCPUs (AMD EPYC).", "the phases, bands and saddle relaxed again in r²SCAN, in our DFT code, with steps from PET-MAD (96 atoms): 510 s on 8 vCPUs (AMD EPYC).", "r²SCAN single points in our DFT code, with a search for lower electronic states (96 atoms): 138 s on 16 vCPUs (AMD EPYC).", "the phases, bands and saddle relaxed again in PBEsol, in our DFT code, with steps from PET-MAD (96 atoms): 427 s on 8 vCPUs (AMD EPYC).", "PBEsol single points in our DFT code, with a search for lower electronic states (96 atoms): 52 s on 16 vCPUs (AMD EPYC).", "the phases, bands and saddle relaxed again in LDA, in our DFT code, with steps from PET-MAD (96 atoms): 477 s on 8 vCPUs (AMD EPYC).", "LDA single points in our DFT code, with a search for lower electronic states (96 atoms): 50 s on 16 vCPUs (AMD EPYC).", "HSE06 single points in our DFT code, with a search for lower electronic states (96 atoms): 55 s on one H200.", "r²SCAN+rVV10 single points in our DFT code, with a search for lower electronic states and Berry phases (96 atoms): 304 s on 16 vCPUs (AMD EPYC).", "r²SCAN single points in our DFT code, with a search for lower electronic states and Berry phases (96 atoms): 349 s on 16 vCPUs (AMD EPYC).", "PBEsol single points in our DFT code, with a search for lower electronic states and Berry phases (96 atoms): 73 s on 16 vCPUs (AMD EPYC).", "LDA single points in our DFT code, with a search for lower electronic states and Berry phases (96 atoms): 67 s on 16 vCPUs (AMD EPYC)."]}